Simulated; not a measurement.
{"formula": "Cs3Ge2Br5Cl2", "space_group": "I4/mmm", "property": "band gap", "method": {"name": "HSE06, without phonons or spin–orbit coupling, but for the values that name the coupling", "program": "dft", "known_error": "In our tests on 31 oxides and halides of Zn, Cd, Ga, In, Ge, Sn or Sb, HSE06's gap was nearly always narrower than the measured one, by 0.55 eV on average."}, "notes": ["Coordinates of k are in the reciprocal axes of the conventional cell."], "structure": {"cell": {"a": 5.469, "c": 28.035}, "sites": [["Cs", "2a", 0, 0, 0], ["Cs", "4e", 0, 0, 0.1849], ["Ge", "4e", 0, 0, 0.3987], ["Br", "2b", 0, 0, 0.5], ["Br", "8g", 0, 0.5, 0.0983], ["Cl", "4e", 0, 0, 0.3067]], "relaxed_in": "r²SCAN+rVV10", "starting_structure": "a calculated one from the Alexandria database"}, "values": {"band_gap_eV": 1.41, "gap_type": "direct", "valence_top_at": "zone-boundary point k = (0.5, 0.5, 0)", "conduction_bottom_at": "zone-boundary point k = (0.5, 0.5, 0)", "least_direct_gap_eV": 1.41, "band_gap_with_spin_orbit_eV": 1.34}, "ground_state": {"method": "r²SCAN+rVV10", "program": "dft", "energy_above_hull_meV_per_atom": 24, "band_gap_eV": 1.04, "magnetic_order": "none"}, "notes_on_the_results": {"notes": ["The gap with spin–orbit coupling is HSE06's, less the 0.07 eV that the coupling takes from the gap in r²SCAN on this structure."]}, "run_times": {"this_property": ["HSE06 single point with band energies (12 atoms, 49 k-points, bands at 2 k-points): 36 s on 16 vCPUs (Intel Xeon).", "r²SCAN single point, 2 runs (12 atoms): 6 s (25 k-points) and 19 s (100 k-points) on 4 vCPUs (Intel Xeon).", "r²SCAN single point with band energies, 4 runs (12 atoms, 25 k-points): from 10 s (bands at 5 k-points) to 12 s (bands at 7 k-points) on 4 vCPUs (Intel Xeon), summing to 45 s.", "r²SCAN+SOC single point with band energies (12 atoms, 25 k-points, with a search for the band edges over many further k-points): 11 s on 16 vCPUs (Intel Xeon).", "Together these used 17 vCPU-minutes.", "Of these, the runs added for a study of the band edges with spin–orbit coupling (methods run: r²SCAN, r²SCAN+SOC) used 7.6 vCPU-minutes.", "A calculation may also rest on runs that weren't added for it."]}}